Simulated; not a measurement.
{"formula": "KEr2CuSe4", "space_group": "Cmcm", "property": "orbital make-up of the electronic states", "method": {"name": "r²SCAN, with Löwdin's projections of the states", "program": "our DFT code", "known_error": "In our tests on 61 crystals, our DFT code and VASP agreed within 0.05 eV on a centre and 1 point on a share nine times in ten, but another choice of orbitals often changes a share by 10 to 60% of itself, and typically moves a centre by 0.1 eV, or by 0.3 for an early metal's d and 0.7 for a metal's p."}, "notes": ["Our DFT code projects the states on free atoms' orbitals, made orthogonal by Löwdin's method, and our own script averages over energy, so counts and shares are approximate.", "A shell's centre is the mean energy of the middle 80% of its filled states, over all its element's atoms, and its marks are the means around their 10% and 90% points. Its count includes its share of the bonds, so a formally empty shell has one too.", "Energies are from the valence-band top, and states are counted down to −12 eV, or −17 for K 3p, Er 5d and Se 4p. A shell may have gaps between its marks, so its centre is a mean and needn't be a level. Weight in a distant band can pull a mark far out, and the centre too.", "The shares of the highest filled and the lowest empty state are means over any states that are degenerate with them. Those within 0.3 eV can differ, since a flatter band nearby can outweigh that state.", "The rest of the states lies in shells that aren't named, such as most elements' outer s, or in no orbital, as between the atoms. Most metals' empty p shells aren't projected on, so their neighbours' counts and shares take in part of that weight.", "The d shell of Er is wide enough to take in part of the neighbours' states, so its weight in the filled states can be too high.", "These states are calculated without spin–orbit coupling, which would split Se 4p.", "The remaining notes are on the crystal's structure and ground state.", "Er is calculated as trivalent, with its 4f electrons held in the core, so their moment and levels are left out. Its PAW file is pslibrary's, regenerated with an added f projector that was set by agreement with VASP.", "r²SCAN puts Cu's and Ag's filled d levels too high, so such a compound's gap is typically 0.6 to 1.1 eV too narrow, and can close."], "values": {"filled_shells": {"K 3p": {"electrons_per_atom": 6.0, "centre_eV": -13.84, "lower_mark_eV": -14.0, "upper_mark_eV": -13.3}, "Er 5d": {"electrons_per_atom": 1.9, "centre_eV": null, "lower_mark_eV": null, "upper_mark_eV": -1.4}, "Cu 3d": {"electrons_per_atom": 9.8, "centre_eV": -1.91, "lower_mark_eV": -3.4, "upper_mark_eV": -0.7}, "Se 4p": {"electrons_per_atom": 4.8, "centre_eV": -2.85, "lower_mark_eV": -4.4, "upper_mark_eV": -1.0}}, "shares_within_0.3_eV_of_the_valence_band_top_percent": {"Se 4p": 54, "Cu 3d": 39, "Er 5d": 4, "the rest": 2}, "shares_within_0.3_eV_of_the_conduction_band_bottom_percent": {"Er 5d": 79, "Se 4p": 11, "Cu 3d": 1, "the rest": 9}, "shares_of_the_highest_filled_state_percent": {"Se 4p": 58, "Cu 3d": 38, "Er 5d": 3, "the rest": 1}, "shares_of_the_lowest_empty_state_percent": {"Er 5d": 78, "Se 4p": 10, "Cu 3d": 3, "the rest": 9}}, "structure": {"cell": {"a": 4.067, "b": 13.858, "c": 14.196}, "sites": [["K", "4c", 0, 0.1127, 0.25], ["Er", "8f", 0, 0.3657, 0.0648], ["Cu", "4c", 0, 0.8393, 0.25], ["Se", "4a", 0, 0, 0], ["Se", "4c", 0, 0.4356, 0.25], ["Se", "8f", 0, 0.265, 0.611]], "relaxed_in": "r²SCAN", "starting_structure": "a measured one from the Crystallography Open Database"}, "ground_state": {"method": "r²SCAN", "program": "our DFT code", "energy_above_hull_meV_per_atom": 0, "magnetic_order_without_4f_moments": "none"}, "notes_on_the_results": {"notes": ["Part of Er 5d lies far down, among the s bands, which pull its lower mark down to −11.9 eV, and can pull its centre too, which comes out at −3.85 eV, so neither is given as a value.", "The highest energy at which K 3p holds most of the states is −13.70 eV, with no empty range between that and the next filled states."]}, "run_times": {"this_property": ["Our DFT code, r²SCAN single point with density of states (16 atoms, 147 k-points, 784-point k-mesh for the density of states): 67 s on 16 vCPUs (AMD EPYC)."]}}